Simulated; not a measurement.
{"property": "binding energies and charge levels of a defect pair", "host": "zinc-blende GaP", "formula": "GaP", "space_group": "F-43m", "defect": "S on a site of P next to S on a site of P", "symbol": "S_P–S_P", "method": "The defects' values and the gaps are calculated by DFT, and not measured. The main ones are the hybrid HSE06's, with r²SCAN's beside them where those were obtained. The program is the DFT code, a plane-wave PAW code, at 420 eV, with one mean-value k-point in each supercell. In every functional the cell is held at r²SCAN's lattice, and the host's sites and the distances between them are r²SCAN's. At each charge r²SCAN relaxed many starts in the small cell (sites, bonds made or broken, spins and random moves), and the best of those in the main cell. HSE06 then relaxed the best few at the charges that might be stable, with further starts where a carrier might settle on one atom. In the main cell the lowest states' energies add r²SCAN's change from that k-point to a 2×2×2 mesh. Charged cells have Kumagai and Oba's correction (Phys. Rev. B 89, 195205), by our own code, with the static permittivity. Band edges are the perfect crystal's in the same functional, a hybrid's from a coarse mesh plus r²SCAN's change to a fine one, and they aren't shifted to the measured gap. As a check of the size, r²SCAN's lowest structures were relaxed again in the large cell. There is no spin–orbit coupling, dispersion term or vibrational energy. Each run's spin is collinear and fixed. Open shells with no net spin were tried only on dangling bonds in a covalent crystal, or where some moments had turned over by themselves. Holes on separate anions were mostly tried only with parallel spins, so their net spin is undecided.", "known_error": "Against 60 measured levels of pairs, most of them in Si and none a deep one in an oxide, this method's HSE06 missed by 0.09 eV on average and by at most 0.42, so close levels or spins may be in the wrong order, and 14 of the 60 came out metastable or at or beyond a band's edge. Against 18 measured binding energies HSE06 missed by 0.21 eV on average and by at most 0.74, nearly always binding too strongly. Other functionals' values weren't checked against measurements. Levels in wide-gap oxides and nitrides are probably less sure, since they move with the share of exact exchange. The large cell moved about 95% of r²SCAN's levels and bindings by 0.09 eV or less, though it tends to move a layered host's further. Searching 61 defects again, with three times the random moves, found a lower state in HSE06 for 5 of them, by 0.2 to 0.5 eV, and at 7 of 183 stable charges.", "definitions": "The two parts are nearest neighbours of their kinds of site, and an interstitial lies beside its partner or on an atom beside it. A binding energy is the separate parts' energy less the pair's, so it's positive where they attract. At a fixed charge the parts share it in the cheapest way that their counted states allow, which may leave a hole (h⁺) or an electron (e⁻) to the crystal. At a given Fermi level each has its own stable charge, and electrons come and go at that level. A neutral defect is the lowest of its neutral state and its charged ones with their carriers given to the crystal, at the band's edge or self-trapped. Each charge has the lowest sites, shape and spin that were found for it, so a level may join states on unlike sites. Levels are thermodynamic. Stable charges, structures and unlabelled values are HSE06's. A level at or just beyond an edge is of a localised state, and may lie inside the real gap, above all where HSE06's is too narrow. Another functional's values are for the same charges, from its own valence band, and may lie outside its own gap. They're left out where no such state was obtained in it, or its lowest isn't counted. A state isn't counted if a carrier has over 30% of its weight spread on the far half of the atoms, so shallow, hydrogen-like levels are missing, and such a donor or acceptor shows as charged across the gap. Nor is one in which the host breaks down at an extreme charge, by joining its anions with more holes than the parts bring or by further atoms leaving their sites, though most that have a milder charge's shape do count, as do most pairs with v_O at +2. Such states weren't searched in full. A state's energy is its cell's less the perfect cell's, with its electrons exchanged at the valence band's top and no reservoir for its atoms. Its nearest atoms are in Å from its middle. An atom's moment is the spin in its share of the cell, which can be a neighbour's dangling bond's. A small v is a vacancy.", "notes_with_values_in_HSE06_unless_they_name_another_method": ["Some of these results are doubtful; see the notes after them."], "band_gap_eV": {"HSE06": 2.24, "r2SCAN": 1.84}, "binding_energies": {"at_fixed_charge": [{"reaction": "S_P(+1) + S_P(+1) → S_P–S_P(+2)", "binding_eV": {"HSE06": -0.33, "r2SCAN": -0.33, "r2SCAN_in_the_large_cell": -0.32}}, {"reaction": "S_P(+1) + S_P(+1) + 2 e⁻ → S_P–S_P(0)", "binding_eV": {"HSE06": 0.86}}], "by_fermi_level_in_HSE06": [{"fermi_level": "the valence band's top", "reaction": "S_P(+1) + S_P(+1) → S_P–S_P(+2)", "binding_eV": {"HSE06": -0.33}}, {"fermi_level": "mid-gap", "reaction": "S_P(+1) + S_P(+1) → S_P–S_P(+2)", "binding_eV": {"HSE06": -0.33}}, {"fermi_level": "the conduction band's bottom", "reaction": "S_P(+1) + S_P(+1) + 2 e⁻ → S_P–S_P(0)", "binding_eV": {"HSE06": 0.86}}], "between_neutral_defects_in_HSE06": {"binding_eV": {"HSE06": 0.86}, "with_their_carriers_in_the_crystal": ["S_P(+1)"]}, "further_apart_in_r2SCAN": {"charge": 2, "about": "Some pairings beyond nearest neighbours, on the nearest pair's kinds of site, each relaxed once at its spin, with no search. A negative energy means that it's bound more strongly.", "pairings": [{"sites_apart_Å": 5.45, "energy_above_the_nearest_pair_eV": {"r2SCAN": -0.1}}]}}, "stable_charges_in_HSE06": [2, 0], "charge_transition_levels": [{"transition": "(+2/0)", "above_valence_band_eV": {"HSE06": 1.64, "r2SCAN": 1.36, "r2SCAN_in_the_large_cell": 1.35}, "below_conduction_band_in_HSE06_eV": 0.6}], "levels_of_metastable_charges_between": [{"transition": "(+2/+1)", "above_valence_band_eV": {"HSE06": 1.91, "r2SCAN": 1.57}, "below_conduction_band_in_HSE06_eV": 0.33}, {"transition": "(+1/0)", "above_valence_band_eV": {"HSE06": 1.38, "r2SCAN": 1.14}, "below_conduction_band_in_HSE06_eV": 0.86}], "parts_alone": {"S_P": {"stable_charges_in_HSE06": [1], "charge_transition_levels": []}}, "states": [{"method": "HSE06, with r²SCAN's change to the finer mesh in its energy", "charge": 2, "stable_for_fermi_levels_eV": [0.0, 1.64], "net_spin_μB": 0, "structure": "One S lies on a 4-fold site of P, with 4 Ga at 2.40 to 2.48 Å. One S lies on a 4-fold site of P, with 4 Ga at 2.40 to 2.48 Å. Those two atoms are 3.82 Å apart.", "energy_eV": {"HSE06": -294.752}, "of_which_Kumagai_Oba_correction_eV": 0.419, "nearest_atoms": ["S 0.00 1.35 -1.35", "S 0.00 -1.35 1.35", "Ga 1.46 0.00 0.00", "Ga -1.41 0.05 2.79", "Ga -1.41 -2.79 -0.05", "Ga -1.41 -0.05 -2.79", "Ga -1.41 2.79 0.05", "Ga 1.42 -2.78 2.78", "Ga 1.42 2.79 -2.79"]}, {"method": "HSE06, with r²SCAN's change to the finer mesh in its energy", "charge": 1, "stable_for_fermi_levels_eV": null, "net_spin_μB": 1, "structure": "One S lies on a 4-fold site of P, with 4 Ga at 2.38 to 2.53 Å. One S lies on a 4-fold site of P, with 4 Ga at 2.38 to 2.53 Å. Those two atoms are 4.28 Å apart. Its largest moments, in μB, are 0.32 on Ga, 0.11 on S and 0.11 on S.", "energy_eV": {"HSE06": -292.846}, "of_which_Kumagai_Oba_correction_eV": 0.107}, {"method": "HSE06, with r²SCAN's change to the finer mesh in its energy", "charge": 0, "stable_for_fermi_levels_eV": [1.64, 2.24], "net_spin_μB": 0, "structure": "One Ga lies between the sites, with 1 S at 2.30 Å, 2 P at 2.40 Å and 1 Ga at 2.50 Å. One S lies between the sites, with 3 Ga at 2.30 to 2.31 Å. One S lies on a 4-fold site of P, with 3 Ga at 2.33 to 2.36 Å. A 4-fold site of P is empty, 1.82 Å from the Ga, 1.04 Å from the S and 3.95 Å from the S. A 4-fold site of Ga is empty, 1.20 Å from the Ga, 2.29 Å from the S and 2.46 Å from the S. The two empty sites are 2.36 Å apart.", "energy_eV": {"HSE06": -291.47}, "of_which_Kumagai_Oba_correction_eV": 0, "nearest_atoms": ["Ga -0.52 0.52 1.19", "S -0.48 0.48 -1.11", "S 1.74 -1.74 -0.51", "Ga 0.41 2.43 -1.97", "Ga -2.43 -0.41 -1.97", "P -1.11 -1.56 2.23", "P 1.56 1.11 2.23", "Ga 3.08 -3.08 0.85", "Ga 0.34 -3.06 -1.86", "Ga 3.06 -0.34 -1.86", "Ga -2.28 2.28 1.22", "P -1.04 -1.76 -3.28", "P 1.76 1.04 -3.28", "Ga 0.33 2.50 3.69", "Ga -2.50 -0.33 3.69"], "next_state_found": {"method": "HSE06", "higher_by_eV": {"HSE06": 0.52}, "net_spin_μB": 0, "structure": "One S lies 0.50 Å from a 4-fold site of P, with 4 Ga at 2.31 to 2.64 Å. One S lies 0.51 Å from a 4-fold site of P, with 4 Ga at 2.31 to 2.64 Å. Those two atoms are 4.80 Å apart."}}, {"method": "HSE06, with r²SCAN's change to the finer mesh in its energy", "charge": -2, "stable_for_fermi_levels_eV": null, "net_spin_μB": 0, "structure": "One Ga lies between the sites, with 1 S at 2.34 Å, 2 P at 2.39 to 2.43 Å and 1 Ga at 2.56 Å. One Ga lies between the sites, with 1 S at 2.37 Å, 2 P at 2.40 to 2.43 Å and 1 Ga at 2.58 Å. One S lies between the sites, with 3 Ga at 2.28 to 2.37 Å. One S lies on a 4-fold site of P, with 3 Ga at 2.31 to 2.39 Å. A 4-fold site of Ga is empty, 1.13 Å from the Ga, 3.66 Å from the Ga and 2.21 Å from the S. A 4-fold site of Ga is empty, 3.72 Å from the Ga, 1.06 Å from the Ga and 2.36 Å from the S. A 4-fold site of P is empty, 1.87 Å from the Ga, 1.83 Å from the Ga and 1.22 Å from the S.", "energy_eV": {"HSE06": -286.702}, "of_which_Kumagai_Oba_correction_eV": 0.419}], "search": {"charges_tried": [-4, -3, -2, -1, 0, 1, 2, 3, 4], "r2SCAN_relaxations_in_the_small_cell": 458, "r2SCAN_relaxations_in_the_main_cell": 36, "HSE06_relaxations": 12}, "host_crystal": {"lattice": "relaxed in r²SCAN", "primitive_cell_Å": ["2.7255 -2.7255 0.0000", "-2.7255 0.0000 -2.7255", "2.7255 2.7255 0.0000"], "atoms_Å": ["Ga 0.0000 0.0000 0.0000", "P 1.3628 -1.3628 -1.3627"], "static_permittivity_in_r2SCAN_xx_yy_zz": [11.4, 11.4, 11.4], "supercells": {"small": {"atoms": 64, "nearest_image_Å": 10.9}, "main": {"atoms": 216, "nearest_image_Å": 16.4, "matrix": [[-3, -6, -3], [-3, 0, 3], [-3, 0, -3]], "k_point": [0.23, -0.23, -0.25]}, "large": {"atoms": 512, "nearest_image_Å": 21.8}}}, "notes_on_the_results": {"notes_with_values_in_HSE06_unless_they_name_another_method": ["S_P–S_P(0) has more of the host's atoms off their sites than at +2, so its further carriers may be held by the rearranged host as much as by the defect."]}, "run_times": ["search of many r²SCAN relaxations, four at a time, in the small cell, 11 runs (64 atoms): 423 to 2,434 s each on 16 vCPUs (AMD EPYC).", "r²SCAN relaxation, in the main cell, 38 runs: 4 to 13 s each on one H100.", "HSE06 band edges, in the primitive cell (2 atoms): 6 s on 32 vCPUs (AMD EPYC).", "r²SCAN band edges, in the primitive cell, 2 runs (2 atoms): 5 to 24 s each on 32 vCPUs (AMD EPYC).", "HSE06 relaxation, in the main cell, 13 runs: 10 to 43 s each on one H100.", "r²SCAN single point, in the main cell on 2×2×2 k-points, 17 runs: 7 to 13 s each on one H100.", "r²SCAN single point, in the main cell, 7 runs: 4 to 6 s each on one H100.", "r²SCAN relaxation, in the large cell, 5 runs: 11 to 30 s each on one H100."]}